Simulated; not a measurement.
{"material": "amorphous Be₂Ta₂O₇ on GaN", "family": "amorphous insulators on GaN and silicon carbide", "design": {"channel": "GaN", "host": "Ta", "guest": "Be", "share": 0.5, "nitrogen": 0}, "what": "one periodic stack of amorphous Be₂Ta₂O₇ and GaN(0001), with two interfaces", "formula": "Be22Ga120Ta22H18N120O86", "method": "Quenched from the melt with the learned potential PET-MAD, and partly relaxed in r²SCAN with the channel's inner planes held. The barriers use this stack's line-up, HSE06 edges for the channel, and dielectric-dependent PBE0 edges for the vibrating glass. The channel is two mirrored halves, whose backs are capped with hydrogen and face each other across a gap.", "check_against_measurements": {"summary": "Barriers for holes were compared with 18 photoemission values from three groups, mostly of simple oxides on GaN. A change of insulator within one group's values was 0.63 eV off, against 1.03 eV for predicting no change, but among the metal oxides alone it was hardly better than predicting no change. Barriers for electrons failed the same check (1.6 eV off, no better than no change), and oxynitrides, the interface's own dipole and the other properties are unchecked.", "properties": {"barrier for holes": {"bar": "missed, with an error in a change of 0.63 eV, where 0.5 was allowed and predicting no change gives 1.03", "least_change_taken_as_resolved": "0.65 eV"}}, "failed": {"barrier for electrons": "an error in a change of 1.63 eV, against a bar of 0.50 and 1.60 for predicting no change"}}, "known_limit": "Against 12 measured cases on GaN and SiC, ten of this method's conduction edges were within about 0.8 eV, as often high as low. MgO's was about 3 eV too low, and that of an oxide of Al and Ti 1.5 eV too high. So a change in the barrier for electrons between insulators was no better than predicting none.", "caveats": ["By our own rule, a cell is partly crystallised if its cations' strongest Bragg peak is over half a perfect crystal's. Glassy ones have 0.15 to 0.4 of it, and some lie between.", "The hybrid's gaps of these glasses can miss those of real films by about 2 eV either way. Silica's is 9.9 eV against a measured 8.9 (Afanas'ev and Stesmans, 2000), and MgO's barriers on GaN are 2.3 eV for holes and 0.1 for electrons, against a measured 1.2 and 2.8 (Supardan and colleagues, 2019)."], "against_photoemission": "This very pair wasn't compared. In the check's Ta₂O₅ on GaN, the insulator's conduction edge over the channel's valence edge is 0.78 eV above one group's measured value, and the barrier for holes is 0.44 eV above one group's measured value. This design may miss by another amount.", "quench_ps": 13.8, "partly_crystallised": false, "strongest_bragg_peak_of_the_cations": 0.193, "barriers_ev": {"electrons": 1.274, "holes": 1.772}, "r2scan_gap_at_one_k_point_ev": 2.219, "largest_force_left_ev_angstrom": 0.096, "structure_from_learned_potential": {"lattice_angstrom": [[9.567, 5.524, 0.0], [-9.567, 5.524, 0.0], [0.0, 0.0, 46.083]], "sites_fractional": [["Ga", 0.0008, 0.5029, 0.609], ["Ga", 0.1612, 0.827, 0.6093], ["Ga", 0.9958, 0.9988, 0.6053], ["Ga", 0.1654, 0.3305, 0.608], ["Ga", 0.3328, 0.6653, 0.6077], ["Ga", 0.3324, 0.1711, 0.6089], ["Ga", 0.5046, 0.496, 0.6107], ["Ga", 0.665, 0.8339, 0.6098], ["Ga", 0.4943, 0.9977, 0.6076], ["Ga", 0.6588, 0.3287, 0.6074], ["Ga", 0.8328, 0.6677, 0.6104], ["Ga", 0.8268, 0.1649, 0.6086], ["N", 0.1672, 0.6631, 0.5938], ["N", 0.3273, 0.9996, 0.5961], ["N", 0.1655, 0.1669, 0.5942], ["N", 0.3357, 0.4968, 0.5962], ["N", 0.498, 0.8314, 0.5951], ["N", 0.4962, 0.3316, 0.5932], ["N", 0.6658, 0.6678, 0.5961], ["N", 0.8275, 0.0002, 0.5938], ["N", 0.6631, 0.1636, 0.5941], ["N", 0.8308, 0.498, 0.5965], ["N", 0.9964, 0.8316, 0.5942], ["N", 0.9972, 0.3308, 0.596], ["Ga", 0.1669, 0.6663, 0.5521], ["Ga", 0.332, 0.0, 0.553], ["Ga", 0.1673, 0.1671, 0.552], ["Ga", 0.3346, 0.4995, 0.5531], ["Ga", 0.5003, 0.8329, 0.5525], ["Ga", 0.4992, 0.3334, 0.5519], ["Ga", 0.6667, 0.6669, 0.5534], ["Ga", 0.8318, 0.9999, 0.5521], ["Ga", 0.6665, 0.1662, 0.5521], ["Ga", 0.8332, 0.5002, 0.5531], ["Ga", 0.9993, 0.8323, 0.5523], ["Ga", 0.9995, 0.3327, 0.5528], ["N", 0.0, 0.5, 0.5386], ["N", 0.1667, 0.8333, 0.5386], ["N", 0.0, 0.0, 0.5386], ["N", 0.1667, 0.3333, 0.5386], ["N", 0.3333, 0.6667, 0.5386], ["N", 0.3333, 0.1667, 0.5386], ["N", 0.5, 0.5, 0.5386], ["N", 0.6667, 0.8333, 0.5386], ["N", 0.5, 0.0, 0.5386], ["N", 0.6667, 0.3333, 0.5386], ["N", 0.8333, 0.6667, 0.5386], ["N", 0.8333, 0.1667, 0.5386], ["Ga", 0.0, 0.5, 0.4961], ["Ga", 0.1667, 0.8333, 0.4961], ["Ga", 0.0, 0.0, 0.4961], ["Ga", 0.1667, 0.3333, 0.4961], ["Ga", 0.3333, 0.6667, 0.4961], ["Ga", 0.3333, 0.1667, 0.4961], ["Ga", 0.5, 0.5, 0.4961], ["Ga", 0.6667, 0.8333, 0.4961], ["Ga", 0.5, 0.0, 0.4961], ["Ga", 0.6667, 0.3333, 0.4961], ["Ga", 0.8333, 0.6667, 0.4961], ["Ga", 0.8333, 0.1667, 0.4961], ["N", 0.1667, 0.6667, 0.4822], ["N", 0.3333, 1.0, 0.4822], ["N", 0.1667, 0.1667, 0.4822], ["N", 0.3333, 0.5, 0.4822], ["N", 0.5, 0.8333, 0.4822], ["N", 0.5, 0.3333, 0.4822], ["N", 0.6667, 0.6667, 0.4822], ["N", 0.8333, 1.0, 0.4822], ["N", 0.6667, 0.1667, 0.4822], ["N", 0.8333, 0.5, 0.4822], ["N", 0.0, 0.8333, 0.4822], ["N", 1.0, 0.3333, 0.4822], ["Ga", 0.1667, 0.6667, 0.4398], ["Ga", 0.3333, 1.0, 0.4398], ["Ga", 0.1667, 0.1667, 0.4398], ["Ga", 0.3333, 0.5, 0.4398], ["Ga", 0.5, 0.8333, 0.4398], ["Ga", 0.5, 0.3333, 0.4398], ["Ga", 0.6667, 0.6667, 0.4398], ["Ga", 0.8333, 1.0, 0.4398], ["Ga", 0.6667, 0.1667, 0.4398], ["Ga", 0.8333, 0.5, 0.4398], ["Ga", 0.0, 0.8333, 0.4398], ["Ga", 1.0, 0.3333, 0.4398], ["N", 0.0, 0.5, 0.4259], ["N", 0.1667, 0.8333, 0.4259], ["N", 0.0, 0.0, 0.4259], ["N", 0.1667, 0.3333, 0.4259], ["N", 0.3333, 0.6667, 0.4259], ["N", 0.3333, 0.1667, 0.4259], ["N", 0.5, 0.5, 0.4259], ["N", 0.6667, 0.8333, 0.4259], ["N", 0.5, 0.0, 0.4259], ["N", 0.6667, 0.3333, 0.4259], ["N", 0.8333, 0.6667, 0.4259], ["N", 0.8333, 0.1667, 0.4259], ["Ga", 0.0, 0.5, 0.3834], ["Ga", 0.1667, 0.8333, 0.3834], ["Ga", 0.0, 0.0, 0.3834], ["Ga", 0.1667, 0.3333, 0.3834], ["Ga", 0.3333, 0.6667, 0.3834], ["Ga", 0.3333, 0.1667, 0.3834], ["Ga", 0.5, 0.5, 0.3834], ["Ga", 0.6667, 0.8333, 0.3834], ["Ga", 0.5, 0.0, 0.3834], ["Ga", 0.6667, 0.3333, 0.3834], ["Ga", 0.8333, 0.6667, 0.3834], ["Ga", 0.8333, 0.1667, 0.3834], ["N", 0.1667, 0.6667, 0.3695], ["N", 0.3333, 1.0, 0.3695], ["N", 0.1667, 0.1667, 0.3695], ["N", 0.3333, 0.5, 0.3695], ["N", 0.5, 0.8333, 0.3695], ["N", 0.5, 0.3333, 0.3695], ["N", 0.6667, 0.6667, 0.3695], ["N", 0.8333, 1.0, 0.3695], ["N", 0.6667, 0.1667, 0.3695], ["N", 0.8333, 0.5, 0.3695], ["N", 0.0, 0.8333, 0.3695], ["N", 1.0, 0.3333, 0.3695], ["H", 0.3333, 1.0, 0.3474], ["H", 0.1667, 0.1667, 0.3474], ["H", 0.3333, 0.5, 0.3474], ["H", 0.5, 0.8333, 0.3474], ["H", 0.6667, 0.6667, 0.3474], ["H", 0.6667, 0.1667, 0.3474], ["H", 0.8333, 0.5, 0.3474], ["H", 0.0, 0.8333, 0.3474], ["H", 1.0, 0.3333, 0.3474], ["Ga", 0.0013, 0.5037, 0.001], ["Ga", 0.1779, 0.8467, 0.9986], ["Ga", 0.0073, 0.0044, 0.9989], ["Ga", 0.1632, 0.3372, 0.999], ["Ga", 0.3351, 0.6704, 0.0004], ["Ga", 0.3369, 0.1795, 0.9994], ["Ga", 0.5028, 0.5098, 0.9987], ["Ga", 0.6738, 0.8383, 0.9988], ["Ga", 0.5103, 0.005, 0.0019], ["Ga", 0.6698, 0.3401, 0.0006], ["Ga", 0.8389, 0.6699, 0.0018], ["Ga", 0.837, 0.1678, 0.001], ["N", 0.1683, 0.6747, 0.0132], ["N", 0.3432, 0.0118, 0.0133], ["N", 0.1668, 0.1726, 0.014], ["N", 0.3304, 0.5022, 0.0136], ["N", 0.5052, 0.8338, 0.0143], ["N", 0.5014, 0.3428, 0.0138], ["N", 0.6709, 0.6719, 0.0138], ["N", 0.8401, 0.003, 0.014], ["N", 0.6731, 0.1728, 0.0144], ["N", 0.8374, 0.5044, 0.0151], ["N", 0.01, 0.8399, 0.014], ["N", 0.0002, 0.336, 0.0146], ["Ga", 0.1668, 0.6682, 0.0559], ["Ga", 0.3343, 0.0018, 0.0559], ["Ga", 0.1662, 0.1673, 0.0559], ["Ga", 0.3328, 0.4997, 0.0558], ["Ga", 0.5011, 0.8328, 0.0564], ["Ga", 0.4997, 0.3347, 0.0559], ["Ga", 0.6667, 0.6672, 0.056], ["Ga", 0.8345, 0.0, 0.0561], ["Ga", 0.6679, 0.1679, 0.0565], ["Ga", 0.8339, 0.5004, 0.0567], ["Ga", 0.0021, 0.8348, 0.0561], ["Ga", 0.0005, 0.3334, 0.0565], ["N", 0.0, 0.5, 0.0702], ["N", 0.1667, 0.8333, 0.0702], ["N", 0.0, 0.0, 0.0702], ["N", 0.1667, 0.3333, 0.0702], ["N", 0.3333, 0.6667, 0.0702], ["N", 0.3333, 0.1667, 0.0702], ["N", 0.5, 0.5, 0.0702], ["N", 0.6667, 0.8333, 0.0702], ["N", 0.5, 0.0, 0.0702], ["N", 0.6667, 0.3333, 0.0702], ["N", 0.8333, 0.6667, 0.0702], ["N", 0.8333, 0.1667, 0.0702], ["Ga", 0.0, 0.5, 0.1127], ["Ga", 0.1667, 0.8333, 0.1127], ["Ga", 0.0, 0.0, 0.1127], ["Ga", 0.1667, 0.3333, 0.1127], ["Ga", 0.3333, 0.6667, 0.1127], ["Ga", 0.3333, 0.1667, 0.1127], ["Ga", 0.5, 0.5, 0.1127], ["Ga", 0.6667, 0.8333, 0.1127], ["Ga", 0.5, 0.0, 0.1127], ["Ga", 0.6667, 0.3333, 0.1127], ["Ga", 0.8333, 0.6667, 0.1127], ["Ga", 0.8333, 0.1667, 0.1127], ["N", 0.1667, 0.6667, 0.1266], ["N", 0.3333, 1.0, 0.1266], ["N", 0.1667, 0.1667, 0.1266], ["N", 0.3333, 0.5, 0.1266], ["N", 0.5, 0.8333, 0.1266], ["N", 0.5, 0.3333, 0.1266], ["N", 0.6667, 0.6667, 0.1266], ["N", 0.8333, 1.0, 0.1266], ["N", 0.6667, 0.1667, 0.1266], ["N", 0.8333, 0.5, 0.1266], ["N", 0.0, 0.8333, 0.1266], ["N", 1.0, 0.3333, 0.1266], ["Ga", 0.1667, 0.6667, 0.1691], ["Ga", 0.3333, 1.0, 0.1691], ["Ga", 0.1667, 0.1667, 0.1691], ["Ga", 0.3333, 0.5, 0.1691], ["Ga", 0.5, 0.8333, 0.1691], ["Ga", 0.5, 0.3333, 0.1691], ["Ga", 0.6667, 0.6667, 0.1691], ["Ga", 0.8333, 1.0, 0.1691], ["Ga", 0.6667, 0.1667, 0.1691], ["Ga", 0.8333, 0.5, 0.1691], ["Ga", 0.0, 0.8333, 0.1691], ["Ga", 1.0, 0.3333, 0.1691], ["N", 0.0, 0.5, 0.183], ["N", 0.1667, 0.8333, 0.183], ["N", 0.0, 0.0, 0.183], ["N", 0.1667, 0.3333, 0.183], ["N", 0.3333, 0.6667, 0.183], ["N", 0.3333, 0.1667, 0.183], ["N", 0.5, 0.5, 0.183], ["N", 0.6667, 0.8333, 0.183], ["N", 0.5, 0.0, 0.183], ["N", 0.6667, 0.3333, 0.183], ["N", 0.8333, 0.6667, 0.183], ["N", 0.8333, 0.1667, 0.183], ["Ga", 0.0, 0.5, 0.2254], ["Ga", 0.1667, 0.8333, 0.2254], ["Ga", 0.0, 0.0, 0.2254], ["Ga", 0.1667, 0.3333, 0.2254], ["Ga", 0.3333, 0.6667, 0.2254], ["Ga", 0.3333, 0.1667, 0.2254], ["Ga", 0.5, 0.5, 0.2254], ["Ga", 0.6667, 0.8333, 0.2254], ["Ga", 0.5, 0.0, 0.2254], ["Ga", 0.6667, 0.3333, 0.2254], ["Ga", 0.8333, 0.6667, 0.2254], ["Ga", 0.8333, 0.1667, 0.2254], ["N", 0.1667, 0.6667, 0.2393], ["N", 0.3333, 1.0, 0.2393], ["N", 0.1667, 0.1667, 0.2393], ["N", 0.3333, 0.5, 0.2393], ["N", 0.5, 0.8333, 0.2393], ["N", 0.5, 0.3333, 0.2393], ["N", 0.6667, 0.6667, 0.2393], ["N", 0.8333, 1.0, 0.2393], ["N", 0.6667, 0.1667, 0.2393], ["N", 0.8333, 0.5, 0.2393], ["N", 0.0, 0.8333, 0.2393], ["N", 1.0, 0.3333, 0.2393], ["H", 0.3333, 1.0, 0.2615], ["H", 0.1667, 0.1667, 0.2615], ["H", 0.3333, 0.5, 0.2615], ["H", 0.5, 0.8333, 0.2615], ["H", 0.6667, 0.6667, 0.2615], ["H", 0.6667, 0.1667, 0.2615], ["H", 0.8333, 0.5, 0.2615], ["H", 0.0, 0.8333, 0.2615], ["H", 1.0, 0.3333, 0.2615], ["O", 0.8583, 0.8053, 0.8237], ["Ta", 0.314, 0.0904, 0.7866], ["Be", 0.2048, 0.221, 0.665], ["O", 0.3199, 0.6401, 0.6484], ["Be", 0.9951, 0.7585, 0.6614], ["Be", 0.6643, 0.304, 0.9349], ["O", 0.9471, 0.5389, 0.7083], ["O", 0.4985, 0.6597, 0.7403], ["O", 0.3675, 0.3832, 0.9198], ["Be", 0.0366, 0.5699, 0.7925], ["Ta", 0.5104, 0.6163, 0.9214], ["O", 0.986, 0.1865, 0.7338], ["O", 0.8587, 0.6946, 0.963], ["O", 0.4804, 0.9738, 0.6477], ["O", 0.6234, 0.1016, 0.8418], ["O", 0.8597, 0.9823, 0.7806], ["O", 0.3283, 0.0158, 0.7502], ["O", 0.5541, 0.4802, 0.648], ["O", 0.4834, 0.5575, 0.9617], ["Ta", 0.3625, 0.8587, 0.9379], ["Be", 0.242, 0.7908, 0.8705], ["O", 0.5795, 0.9422, 0.7566], ["Ta", 0.3482, 0.6257, 0.7727], ["Be", 0.979, 0.1061, 0.7066], ["O", 0.8759, 0.0638, 0.8353], ["O", 0.0966, 0.7157, 0.8091], ["O", 0.965, 0.5923, 0.7639], ["O", 0.594, 0.5447, 0.8339], ["Ta", 0.3821, 0.2433, 0.8952], ["O", 0.7624, 0.1525, 0.7895], ["Ta", 0.0375, 0.8106, 0.8314], ["O", 0.3817, 0.7298, 0.804], ["O", 0.695, 0.6757, 0.9176], ["O", 0.9932, 0.8309, 0.9099], ["Be", 0.1209, 0.6096, 0.8979], ["O", 0.4643, 0.2539, 0.8046], ["Ta", 0.5675, 0.5437, 0.721], ["O", 0.5429, 0.9881, 0.9627], ["O", 0.7246, 0.8783, 0.9597], ["O", 0.2409, 0.7559, 0.9065], ["Be", 0.6878, 0.8372, 0.6839], ["O", 0.7967, 0.1364, 0.6509], ["O", 0.6023, 0.1797, 0.6939], ["Ta", 0.1008, 0.6224, 0.7324], ["Be", 0.4267, 0.9304, 0.7606], ["O", 0.2251, 0.0736, 0.9107], ["O", 0.0597, 0.2594, 0.7941], ["Be", 0.7607, 0.6305, 0.827], ["O", 0.5082, 0.0136, 0.9126], ["O", 0.3271, 0.2162, 0.6486], ["O", 0.8576, 0.9839, 0.6897], ["O", 0.7435, 0.352, 0.8688], ["O", 0.9954, 0.467, 0.9618], ["O", 0.1187, 0.1299, 0.6915], ["O", 0.6633, 0.3581, 0.963], ["Ta", 0.5314, 0.4441, 0.7962], ["Ta", 0.9196, 0.102, 0.8789], ["O", 0.717, 0.0525, 0.8872], ["Ta", 0.5032, 0.9241, 0.8248], ["O", 0.384, 0.3397, 0.8625], ["O", 0.8372, 0.6754, 0.6509], ["O", 0.5295, 0.4276, 0.7554], ["O", 0.4169, 0.9797, 0.7953], ["Be", 0.9981, 0.9852, 0.6747], ["Be", 0.7023, 0.9925, 0.7791], ["O", 0.9511, 0.4373, 0.8159], ["O", 0.9813, 0.0281, 0.6437], ["O", 0.0631, 0.9865, 0.7413], ["Be", 0.1029, 0.9519, 0.8898], ["Ta", 0.9651, 0.327, 0.9359], ["O", 0.5615, 0.2875, 0.9098], ["O", 0.0323, 0.9837, 0.959], ["O", 0.9423, 0.2894, 0.8575], ["Be", 0.5201, 0.8278, 0.732], ["O", 0.1136, 0.764, 0.6453], ["Ta", 0.1872, 0.9836, 0.7132], ["O", 0.3461, 0.7685, 0.7455], ["Be", 0.1946, 0.0413, 0.9463], ["Be", 0.2716, 0.311, 0.9469], ["O", 0.3522, 0.1175, 0.6957], ["Be", 0.8228, 0.5902, 0.7645], ["Ta", 0.6212, 0.0474, 0.674], ["O", 0.4321, 0.1269, 0.8698], ["O", 0.8821, 0.6125, 0.8458], ["Ta", 0.0337, 0.1176, 0.765], ["O", 0.1649, 0.8018, 0.7187], ["O", 0.5866, 0.8941, 0.6997], ["O", 0.8471, 0.1568, 0.9597], ["O", 0.9896, 0.4676, 0.9037], ["O", 0.4258, 0.3966, 0.6997], ["O", 0.8386, 0.9734, 0.9139], ["O", 0.1728, 0.3371, 0.6521], ["Be", 0.482, 0.5002, 0.8589], ["O", 0.0315, 0.0265, 0.8725], ["O", 0.2382, 0.1946, 0.7708], ["Ta", 0.932, 0.4689, 0.8587], ["O", 0.3172, 0.7094, 0.962], ["O", 0.7358, 0.5602, 0.793], ["O", 0.6903, 0.8739, 0.6494], ["O", 0.6544, 0.6848, 0.6905], ["O", 0.2969, 0.1923, 0.9607], ["O", 0.1512, 0.872, 0.8647], ["Ta", 0.6093, 0.1613, 0.8813], ["Ta", 0.6838, 0.0015, 0.9313], ["O", 0.5958, 0.263, 0.6441], ["O", 0.0168, 0.4766, 0.6489], ["O", 0.7547, 0.2355, 0.9222], ["O", 0.3924, 0.4956, 0.7913], ["O", 0.4709, 0.5922, 0.8817], ["O", 0.1821, 0.5334, 0.7076], ["O", 0.0273, 0.2442, 0.9062], ["O", 0.1521, 0.983, 0.8085], ["O", 0.2415, 0.9145, 0.9576], ["O", 0.6489, 0.8911, 0.8109], ["O", 0.6729, 0.4611, 0.6914], ["Be", 0.8386, 0.0126, 0.6552], ["O", 0.0402, 0.8782, 0.6845], ["Ta", 0.906, 0.2346, 0.8151], ["Ta", 0.1721, 0.4994, 0.6673], ["Be", 0.6864, 0.5915, 0.666], ["O", 0.5214, 0.7996, 0.9234], ["O", 0.1215, 0.6231, 0.8642], ["Ta", 0.5018, 0.2884, 0.675], ["Ta", 0.871, 0.8264, 0.9366], ["Be", 0.8095, 0.92, 0.815], ["O", 0.7666, 0.6014, 0.7347], ["Be", 0.8056, 0.5285, 0.7106], ["O", 0.1503, 0.5415, 0.7698], ["O", 0.1468, 0.334, 0.9578], ["O", 0.3874, 0.8459, 0.8555]]}, "structure_after_r2scan": {"lattice_angstrom": [[9.567, 5.524, 0.0], [-9.567, 5.524, 0.0], [0.0, 0.0, 46.083]], "sites_fractional": [["Ga", 0.0008, 0.5019, 0.6091], ["Ga", 0.1609, 0.8251, 0.6094], ["Ga", 0.9959, 0.9974, 0.6053], ["Ga", 0.1653, 0.3293, 0.6082], ["Ga", 0.3326, 0.6639, 0.6079], ["Ga", 0.3325, 0.17, 0.609], ["Ga", 0.5045, 0.4947, 0.6107], ["Ga", 0.6648, 0.8327, 0.6098], ["Ga", 0.4946, 0.997, 0.6078], ["Ga", 0.6589, 0.3278, 0.6073], ["Ga", 0.8322, 0.666, 0.6104], ["Ga", 0.8273, 0.1639, 0.6087], ["N", 0.1672, 0.6619, 0.5937], ["N", 0.3275, 0.9985, 0.5963], ["N", 0.1655, 0.1659, 0.5943], ["N", 0.3354, 0.4957, 0.5962], ["N", 0.4978, 0.8305, 0.5952], ["N", 0.4961, 0.3303, 0.5931], ["N", 0.6658, 0.6668, 0.596], ["N", 0.8276, 0.9992, 0.5938], ["N", 0.6632, 0.1623, 0.5942], ["N", 0.8309, 0.4968, 0.5964], ["N", 0.9963, 0.8303, 0.5943], ["N", 0.9975, 0.3298, 0.5959], ["Ga", 0.1669, 0.6661, 0.5522], ["Ga", 0.332, 0.9999, 0.5531], ["Ga", 0.1673, 0.1671, 0.5521], ["Ga", 0.3345, 0.4994, 0.5531], ["Ga", 0.5002, 0.8328, 0.5526], ["Ga", 0.4992, 0.3333, 0.5519], ["Ga", 0.6667, 0.6668, 0.5534], ["Ga", 0.8317, 0.9998, 0.5521], ["Ga", 0.6665, 0.166, 0.5522], ["Ga", 0.8332, 0.5001, 0.5531], ["Ga", 0.9993, 0.8322, 0.5524], ["Ga", 0.9995, 0.3327, 0.5529], ["N", 0.0, 0.5, 0.5386], ["N", 0.1667, 0.8333, 0.5386], ["N", 0.0, 0.0, 0.5386], ["N", 0.1667, 0.3333, 0.5386], ["N", 0.3333, 0.6667, 0.5386], ["N", 0.3333, 0.1667, 0.5386], ["N", 0.5, 0.5, 0.5386], ["N", 0.6667, 0.8333, 0.5386], ["N", 0.5, 0.0, 0.5386], ["N", 0.6667, 0.3333, 0.5386], ["N", 0.8333, 0.6667, 0.5386], ["N", 0.8333, 0.1667, 0.5386], ["Ga", 0.0, 0.5, 0.4961], ["Ga", 0.1667, 0.8333, 0.4961], ["Ga", 0.0, 0.0, 0.4961], ["Ga", 0.1667, 0.3333, 0.4961], ["Ga", 0.3333, 0.6667, 0.4961], ["Ga", 0.3333, 0.1667, 0.4961], ["Ga", 0.5, 0.5, 0.4961], ["Ga", 0.6667, 0.8333, 0.4961], ["Ga", 0.5, 0.0, 0.4961], ["Ga", 0.6667, 0.3333, 0.4961], ["Ga", 0.8333, 0.6667, 0.4961], ["Ga", 0.8333, 0.1667, 0.4961], ["N", 0.1667, 0.6667, 0.4822], ["N", 0.3333, 1.0, 0.4822], ["N", 0.1667, 0.1667, 0.4822], ["N", 0.3333, 0.5, 0.4822], ["N", 0.5, 0.8333, 0.4822], ["N", 0.5, 0.3333, 0.4822], ["N", 0.6667, 0.6667, 0.4822], ["N", 0.8333, 1.0, 0.4822], ["N", 0.6667, 0.1667, 0.4822], ["N", 0.8333, 0.5, 0.4822], ["N", 0.0, 0.8333, 0.4822], ["N", 1.0, 0.3333, 0.4822], ["Ga", 0.1667, 0.6667, 0.4398], ["Ga", 0.3333, 1.0, 0.4398], ["Ga", 0.1667, 0.1667, 0.4398], ["Ga", 0.3333, 0.5, 0.4398], ["Ga", 0.5, 0.8333, 0.4398], ["Ga", 0.5, 0.3333, 0.4398], ["Ga", 0.6667, 0.6667, 0.4398], ["Ga", 0.8333, 1.0, 0.4398], ["Ga", 0.6667, 0.1667, 0.4398], ["Ga", 0.8333, 0.5, 0.4398], ["Ga", 0.0, 0.8333, 0.4398], ["Ga", 1.0, 0.3333, 0.4398], ["N", 0.0, 0.5, 0.4259], ["N", 0.1667, 0.8333, 0.4259], ["N", 0.0, 0.0, 0.4259], ["N", 0.1667, 0.3333, 0.4259], ["N", 0.3333, 0.6667, 0.4259], ["N", 0.3333, 0.1667, 0.4259], ["N", 0.5, 0.5, 0.4259], ["N", 0.6667, 0.8333, 0.4259], ["N", 0.5, 0.0, 0.4259], ["N", 0.6667, 0.3333, 0.4259], ["N", 0.8333, 0.6667, 0.4259], ["N", 0.8333, 0.1667, 0.4259], ["Ga", 0.0, 0.5, 0.3834], ["Ga", 0.1667, 0.8333, 0.3834], ["Ga", 0.0, 0.0, 0.3834], ["Ga", 0.1667, 0.3333, 0.3834], ["Ga", 0.3333, 0.6667, 0.3834], ["Ga", 0.3333, 0.1667, 0.3834], ["Ga", 0.5, 0.5, 0.3834], ["Ga", 0.6667, 0.8333, 0.3834], ["Ga", 0.5, 0.0, 0.3834], ["Ga", 0.6667, 0.3333, 0.3834], ["Ga", 0.8333, 0.6667, 0.3834], ["Ga", 0.8333, 0.1667, 0.3834], ["N", 0.1667, 0.6667, 0.3695], ["N", 0.3333, 1.0, 0.3695], ["N", 0.1667, 0.1667, 0.3695], ["N", 0.3333, 0.5, 0.3695], ["N", 0.5, 0.8333, 0.3695], ["N", 0.5, 0.3333, 0.3695], ["N", 0.6667, 0.6667, 0.3695], ["N", 0.8333, 1.0, 0.3695], ["N", 0.6667, 0.1667, 0.3695], ["N", 0.8333, 0.5, 0.3695], ["N", 0.0, 0.8333, 0.3695], ["N", 1.0, 0.3333, 0.3695], ["H", 0.3333, 1.0, 0.3474], ["H", 0.1667, 0.1667, 0.3474], ["H", 0.3333, 0.5, 0.3474], ["H", 0.5, 0.8333, 0.3474], ["H", 0.6667, 0.6667, 0.3474], ["H", 0.6667, 0.1667, 0.3474], ["H", 0.8333, 0.5, 0.3474], ["H", 0.0, 0.8333, 0.3474], ["H", 1.0, 0.3333, 0.3474], ["Ga", 0.9997, 0.5012, 0.0008], ["Ga", 0.1758, 0.8438, 0.9989], ["Ga", 0.0059, 0.0023, 0.999], ["Ga", 0.1626, 0.335, 0.9991], ["Ga", 0.3346, 0.669, 0.0006], ["Ga", 0.3355, 0.1765, 0.9993], ["Ga", 0.5013, 0.5076, 0.9988], ["Ga", 0.6728, 0.8367, 0.9991], ["Ga", 0.5093, 0.003, 0.0016], ["Ga", 0.6683, 0.3379, 0.0002], ["Ga", 0.8376, 0.6683, 0.0021], ["Ga", 0.8359, 0.1657, 0.001], ["N", 0.167, 0.6723, 0.0131], ["N", 0.3422, 0.0095, 0.0131], ["N", 0.166, 0.1706, 0.014], ["N", 0.3297, 0.5008, 0.0135], ["N", 0.5044, 0.8326, 0.0143], ["N", 0.5004, 0.3406, 0.0136], ["N", 0.6695, 0.6701, 0.0138], ["N", 0.8394, 0.0015, 0.014], ["N", 0.6721, 0.1705, 0.0142], ["N", 0.8362, 0.5021, 0.0149], ["N", 0.0087, 0.8383, 0.014], ["N", 0.9995, 0.334, 0.0145], ["Ga", 0.1664, 0.6678, 0.056], ["Ga", 0.3344, 0.0017, 0.0559], ["Ga", 0.166, 0.1671, 0.056], ["Ga", 0.3326, 0.4995, 0.0559], ["Ga", 0.501, 0.8328, 0.0564], ["Ga", 0.4996, 0.3345, 0.0558], ["Ga", 0.6663, 0.667, 0.0561], ["Ga", 0.8345, 0.9999, 0.0562], ["Ga", 0.6677, 0.1676, 0.0565], ["Ga", 0.8337, 0.5001, 0.0566], ["Ga", 0.0018, 0.8346, 0.0562], ["Ga", 0.0003, 0.3331, 0.0565], ["N", 0.0, 0.5, 0.0702], ["N", 0.1667, 0.8333, 0.0702], ["N", 0.0, 0.0, 0.0702], ["N", 0.1667, 0.3333, 0.0702], ["N", 0.3333, 0.6667, 0.0702], ["N", 0.3333, 0.1667, 0.0702], ["N", 0.5, 0.5, 0.0702], ["N", 0.6667, 0.8333, 0.0702], ["N", 0.5, 0.0, 0.0702], ["N", 0.6667, 0.3333, 0.0702], ["N", 0.8333, 0.6667, 0.0702], ["N", 0.8333, 0.1667, 0.0702], ["Ga", 0.0, 0.5, 0.1127], ["Ga", 0.1667, 0.8333, 0.1127], ["Ga", 0.0, 0.0, 0.1127], ["Ga", 0.1667, 0.3333, 0.1127], ["Ga", 0.3333, 0.6667, 0.1127], ["Ga", 0.3333, 0.1667, 0.1127], ["Ga", 0.5, 0.5, 0.1127], ["Ga", 0.6667, 0.8333, 0.1127], ["Ga", 0.5, 0.0, 0.1127], ["Ga", 0.6667, 0.3333, 0.1127], ["Ga", 0.8333, 0.6667, 0.1127], ["Ga", 0.8333, 0.1667, 0.1127], ["N", 0.1667, 0.6667, 0.1266], ["N", 0.3333, 1.0, 0.1266], ["N", 0.1667, 0.1667, 0.1266], ["N", 0.3333, 0.5, 0.1266], ["N", 0.5, 0.8333, 0.1266], ["N", 0.5, 0.3333, 0.1266], ["N", 0.6667, 0.6667, 0.1266], ["N", 0.8333, 1.0, 0.1266], ["N", 0.6667, 0.1667, 0.1266], ["N", 0.8333, 0.5, 0.1266], ["N", 0.0, 0.8333, 0.1266], ["N", 1.0, 0.3333, 0.1266], ["Ga", 0.1667, 0.6667, 0.1691], ["Ga", 0.3333, 1.0, 0.1691], ["Ga", 0.1667, 0.1667, 0.1691], ["Ga", 0.3333, 0.5, 0.1691], ["Ga", 0.5, 0.8333, 0.1691], ["Ga", 0.5, 0.3333, 0.1691], ["Ga", 0.6667, 0.6667, 0.1691], ["Ga", 0.8333, 1.0, 0.1691], ["Ga", 0.6667, 0.1667, 0.1691], ["Ga", 0.8333, 0.5, 0.1691], ["Ga", 0.0, 0.8333, 0.1691], ["Ga", 1.0, 0.3333, 0.1691], ["N", 0.0, 0.5, 0.183], ["N", 0.1667, 0.8333, 0.183], ["N", 0.0, 0.0, 0.183], ["N", 0.1667, 0.3333, 0.183], ["N", 0.3333, 0.6667, 0.183], ["N", 0.3333, 0.1667, 0.183], ["N", 0.5, 0.5, 0.183], ["N", 0.6667, 0.8333, 0.183], ["N", 0.5, 0.0, 0.183], ["N", 0.6667, 0.3333, 0.183], ["N", 0.8333, 0.6667, 0.183], ["N", 0.8333, 0.1667, 0.183], ["Ga", 0.0, 0.5, 0.2254], ["Ga", 0.1667, 0.8333, 0.2254], ["Ga", 0.0, 0.0, 0.2254], ["Ga", 0.1667, 0.3333, 0.2254], ["Ga", 0.3333, 0.6667, 0.2254], ["Ga", 0.3333, 0.1667, 0.2254], ["Ga", 0.5, 0.5, 0.2254], ["Ga", 0.6667, 0.8333, 0.2254], ["Ga", 0.5, 0.0, 0.2254], ["Ga", 0.6667, 0.3333, 0.2254], ["Ga", 0.8333, 0.6667, 0.2254], ["Ga", 0.8333, 0.1667, 0.2254], ["N", 0.1667, 0.6667, 0.2393], ["N", 0.3333, 1.0, 0.2393], ["N", 0.1667, 0.1667, 0.2393], ["N", 0.3333, 0.5, 0.2393], ["N", 0.5, 0.8333, 0.2393], ["N", 0.5, 0.3333, 0.2393], ["N", 0.6667, 0.6667, 0.2393], ["N", 0.8333, 1.0, 0.2393], ["N", 0.6667, 0.1667, 0.2393], ["N", 0.8333, 0.5, 0.2393], ["N", 0.0, 0.8333, 0.2393], ["N", 1.0, 0.3333, 0.2393], ["H", 0.3333, 1.0, 0.2615], ["H", 0.1667, 0.1667, 0.2615], ["H", 0.3333, 0.5, 0.2615], ["H", 0.5, 0.8333, 0.2615], ["H", 0.6667, 0.6667, 0.2615], ["H", 0.6667, 0.1667, 0.2615], ["H", 0.8333, 0.5, 0.2615], ["H", 0.0, 0.8333, 0.2615], ["H", 1.0, 0.3333, 0.2615], ["O", 0.8516, 0.7947, 0.8237], ["Ta", 0.3089, 0.0792, 0.7865], ["Be", 0.2056, 0.2193, 0.6654], ["O", 0.3177, 0.6368, 0.6484], ["Be", 0.9926, 0.754, 0.6614], ["Be", 0.659, 0.2923, 0.9343], ["O", 0.9433, 0.5286, 0.7083], ["O", 0.4978, 0.653, 0.74], ["O", 0.3626, 0.3734, 0.9193], ["Be", 0.0323, 0.5611, 0.7925], ["Ta", 0.5063, 0.6091, 0.9212], ["O", 0.9841, 0.1783, 0.7344], ["O", 0.8545, 0.6885, 0.9632], ["O", 0.4816, 0.9722, 0.648], ["O", 0.6146, 0.0903, 0.8413], ["O", 0.8557, 0.9711, 0.7807], ["O", 0.3245, 0.0052, 0.7497], ["O", 0.5531, 0.4787, 0.6479], ["O", 0.4783, 0.547, 0.9612], ["Ta", 0.3562, 0.8515, 0.9378], ["Be", 0.2354, 0.7797, 0.8705], ["O", 0.5772, 0.9343, 0.7566], ["Ta", 0.3439, 0.6161, 0.7723], ["Be", 0.9782, 0.1027, 0.7067], ["O", 0.8706, 0.0552, 0.8353], ["O", 0.0929, 0.7059, 0.8093], ["O", 0.9618, 0.5855, 0.7639], ["O", 0.5892, 0.5344, 0.8338], ["Ta", 0.376, 0.233, 0.8948], ["O", 0.7609, 0.1454, 0.7892], ["Ta", 0.0312, 0.7997, 0.8314], ["O", 0.3767, 0.718, 0.8039], ["O", 0.6909, 0.6694, 0.9177], ["O", 0.9867, 0.8222, 0.9098], ["Be", 0.113, 0.6001, 0.8981], ["O", 0.4606, 0.2429, 0.804], ["Ta", 0.5669, 0.537, 0.7212], ["O", 0.5386, 0.982, 0.9623], ["O", 0.7206, 0.872, 0.9598], ["O", 0.2338, 0.7458, 0.9067], ["Be", 0.685, 0.8306, 0.6839], ["O", 0.7966, 0.1323, 0.6504], ["O", 0.6025, 0.1742, 0.6935], ["Ta", 0.0967, 0.6134, 0.7325], ["Be", 0.4239, 0.9219, 0.7608], ["O", 0.2189, 0.0635, 0.9105], ["O", 0.059, 0.248, 0.7942], ["Be", 0.756, 0.6207, 0.8266], ["O", 0.5014, 0.0032, 0.9123], ["O", 0.3262, 0.2131, 0.6487], ["O", 0.8565, 0.9813, 0.6897], ["O", 0.7382, 0.3409, 0.8684], ["O", 0.991, 0.4598, 0.9617], ["O", 0.1177, 0.1255, 0.6915], ["O", 0.6622, 0.3486, 0.9625], ["Ta", 0.5276, 0.4335, 0.7962], ["Ta", 0.9143, 0.0935, 0.8789], ["O", 0.7106, 0.0416, 0.8867], ["Ta", 0.497, 0.9124, 0.8249], ["O", 0.3775, 0.3288, 0.8621], ["O", 0.8355, 0.6714, 0.6508], ["O", 0.5293, 0.4201, 0.755], ["O", 0.4114, 0.9683, 0.7951], ["Be", 0.9983, 0.9821, 0.6748], ["Be", 0.699, 0.9845, 0.7793], ["O", 0.9486, 0.4283, 0.8157], ["O", 0.9795, 0.0225, 0.6437], ["O", 0.0599, 0.9757, 0.741], ["Be", 0.0966, 0.9425, 0.8898], ["Ta", 0.963, 0.3196, 0.9362], ["O", 0.556, 0.2777, 0.9095], ["O", 0.0279, 0.9791, 0.9589], ["O", 0.9393, 0.2812, 0.8572], ["Be", 0.5185, 0.8201, 0.732], ["O", 0.1122, 0.761, 0.6453], ["Ta", 0.1854, 0.9748, 0.7132], ["O", 0.3436, 0.7602, 0.7455], ["Be", 0.1897, 0.0355, 0.9462], ["Be", 0.2689, 0.3049, 0.9467], ["O", 0.3505, 0.1084, 0.6951], ["Be", 0.8197, 0.5828, 0.7646], ["Ta", 0.6223, 0.0413, 0.6741], ["O", 0.4254, 0.1161, 0.8696], ["O", 0.8775, 0.6027, 0.8453], ["Ta", 0.0304, 0.1056, 0.7651], ["O", 0.1609, 0.7915, 0.7178], ["O", 0.5832, 0.8855, 0.6997], ["O", 0.8436, 0.1511, 0.9596], ["O", 0.9824, 0.457, 0.9038], ["O", 0.4251, 0.3891, 0.6996], ["O", 0.8334, 0.9657, 0.9138], ["O", 0.1718, 0.3331, 0.652], ["Be", 0.4761, 0.4891, 0.8588], ["O", 0.0261, 0.0175, 0.8723], ["O", 0.2362, 0.1843, 0.7698], ["Ta", 0.9267, 0.4576, 0.8587], ["O", 0.317, 0.7043, 0.9619], ["O", 0.7322, 0.5509, 0.7928], ["O", 0.6888, 0.8705, 0.6495], ["O", 0.654, 0.6798, 0.6905], ["O", 0.2931, 0.1859, 0.9606], ["O", 0.1459, 0.8624, 0.8646], ["Ta", 0.603, 0.1506, 0.8811], ["Ta", 0.6784, 0.9938, 0.9312], ["O", 0.596, 0.2622, 0.6439], ["O", 0.017, 0.4741, 0.6489], ["O", 0.7469, 0.222, 0.9219], ["O", 0.3907, 0.487, 0.7905], ["O", 0.4667, 0.5821, 0.8816], ["O", 0.1805, 0.5268, 0.7078], ["O", 0.0219, 0.2356, 0.9061], ["O", 0.1442, 0.972, 0.8077], ["O", 0.237, 0.9078, 0.9576], ["O", 0.6446, 0.8825, 0.8108], ["O", 0.6721, 0.456, 0.6912], ["Be", 0.8379, 0.0084, 0.6552], ["O", 0.0364, 0.8722, 0.6846], ["Ta", 0.9049, 0.2262, 0.8147], ["Ta", 0.1711, 0.4956, 0.6673], ["Be", 0.6849, 0.5874, 0.6661], ["O", 0.519, 0.7933, 0.923], ["O", 0.1157, 0.6131, 0.8645], ["Ta", 0.5006, 0.2819, 0.6752], ["Ta", 0.8668, 0.8199, 0.9369], ["Be", 0.8042, 0.9094, 0.8151], ["O", 0.7663, 0.5959, 0.7346], ["Be", 0.8044, 0.5225, 0.7105], ["O", 0.1456, 0.5311, 0.7695], ["O", 0.1445, 0.3289, 0.9576], ["O", 0.3807, 0.8343, 0.8555]]}, "definitions": "The barrier for holes is the channel's valence edge less the insulator's, and that for electrons is the insulator's conduction edge less the channel's. By our own rule, the glass's valence edge passes over one filled level for every 20 anions, which in oxides usually puts it 0.2 to 0.7 eV under the highest, and with nitrogen can put it further. Its conduction edge passes over up to as many empty levels that are spread over fewer than ten atoms.", "run_times": ["r²SCAN and HSE06 on the channel's crystal (4 atoms): 11 s on 16 vCPUs (Intel Xeon).", "melt, quench and vibrations of the glass with PET-MAD, 6 runs (110 atoms): 1,181 to 3,179 s each on 4 vCPUs (AMD EPYC, Intel Xeon).", "r²SCAN relaxation of the glass in the DFT code, 6 runs (110 atoms): 138 to 606 s each on 16 vCPUs (AMD EPYC, Intel Xeon).", "levels of the glass in the DFT code, once with HSE06 and twice with dielectric-dependent PBE0, 6 runs (110 atoms): 315 to 373 s each on 16 vCPUs (AMD EPYC, Intel Xeon).", "melt and quench of the insulator on the channel with PET-MAD, 10 runs (298 atoms): 707 to 2,955 s each on 16 vCPUs (AMD EPYC, Intel Xeon).", "r²SCAN relaxation of the stack in the DFT code, 10 runs (388 atoms): 319 to 701 s each on 16 vCPUs (AMD EPYC, Intel Xeon)."]}